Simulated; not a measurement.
{"formula": "RbK2VF6", "space_group": "P2_1/c", "property": "electric field gradients and quadrupole couplings", "method": {"name": "r²SCAN+U (U = 1 eV on V)", "program": "dft", "known_error": "In our tests on 74 crystals, none a known magnet or with a U, 83 quadrupole couplings lay typically 10% from the measured ones, but small ones can be far off, and in four salts with nearly degenerate d orbitals Fe's Mössbauer splittings were mostly 1.6 to 3 times too large."}, "notes": ["The gradients are for atoms at rest. Vzz is the tensor's principal value of largest size. A coupling is the size of eQVzz/h, for the isotope's tabulated quadrupole moment Q (Stone, IAEA, INDC(NDS)-0833, 2021). A site's number counts its element's sites in the structure's order.", "The gradients are those of the magnetic state, whose order, uneven filling of the orbitals or slight distortion can give a site a gradient or an asymmetry that the structure's symmetry forbids. Where it makes a site's atoms differ, the largest is given. An NQR line leaves out the hyperfine field of that order, which would split it.", "The remaining notes are on the crystal's structure and ground state.", "In our tests on five chlorides and bromides, the gap in r²SCAN with a U was up to 1.5 eV too narrow. We have tested no fluoride, whose gap may be several eV too narrow.", "r²SCAN+U can choose the wrong magnetic order, or give one to a crystal that really has none."], "caution": "Some of these results are doubtful; see the notes after them.", "values": {"sites": {"Rb": {"Vzz_1e21_V_per_m2": -3.48, "asymmetry": 0.59, "isotope": "87Rb", "quadrupole_coupling_size_MHz": 11.2, "highest_NQR_line_MHz": 5.94}, "K": {"Vzz_1e21_V_per_m2": 1.53, "asymmetry": 0.95, "isotope": "39K", "quadrupole_coupling_size_MHz": 2.23, "highest_NQR_line_MHz": 1.27}, "V": {"Vzz_1e21_V_per_m2": 8.68, "asymmetry": 0.09, "Vzz_axis": "at 56° to its shortest bond (to F)", "isotope": "51V", "quadrupole_coupling_size_MHz": 10.9, "highest_NQR_line_MHz": 2.34}, "F1": {"Vzz_1e21_V_per_m2": 5.09, "asymmetry": 0.24}, "F2": {"Vzz_1e21_V_per_m2": 5.53, "asymmetry": 0.23}, "F3": {"Vzz_1e21_V_per_m2": 5.48, "asymmetry": 0.34}}}, "structure": {"cell": {"a": 6.131, "b": 6.494, "c": 10.584, "beta": 124.48}, "sites": [["Rb", "2a", 0, 0, 0], ["K", "4e", 0.2239, 0.0553, 0.7432], ["V", "2d", 0.5, 0, 0.5], ["F", "4e", 0.198, 0.1624, 0.4569], ["F", "4e", 0.2724, 0.7446, 0.9207], ["F", "4e", 0.4113, 0.0657, 0.2961]], "relaxed_in": "r²SCAN+U (U = 1 eV on V)", "starting_structure": "a calculated one from the Alexandria database"}, "ground_state": {"method": "r²SCAN+U", "program": "dft", "energy_above_hull_meV_per_atom": 23, "magnetic_order": "ferromagnetic", "kind_of_order_is_decided_in_this_method": false}, "notes_on_the_results": {"notes": ["Among the atoms of V, Vzz lies along 2 different directions.", "By Löwdin's projections, V's d orbitals hold 3.08 electrons, and dxy + dx²−y² − (dxz + dyz)/2 − dz² is +0.54, with z along the axis of Vzz. These counts move charge from anions to cations, so they compare only between sites with like neighbours, and to about 0.03 electron. A positive imbalance makes Vzz more positive, but uneven p orbitals, which aren't counted, often outweigh it.", "Where the asymmetry is near 1, Vzz's sign and axis say little.", "The remaining notes are on the crystal's structure and ground state.", "The magnetic order is undecided, since the lowest states are too close to rank with confidence.", "The electrons with a U may settle in several states, and this is the lowest that a search found in this cell."]}, "run_times": {"this_property": ["r²SCAN+U single point with electric field gradients (20 atoms, 120 k-points, spin-polarised): 18 s on 16 vCPUs (AMD EPYC).", "r²SCAN+U single point (20 atoms, 120 k-points, spin-polarised): 20 s on 16 vCPUs (AMD EPYC).", "Together these used 10 vCPU-minutes."]}}